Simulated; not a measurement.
{"material": "amorphous Hf₃₇Ta₂₇Te₃₆ oxide", "family": "optical oxide films and glasses", "design": {"base": "Ta", "second": "Hf", "second_percent": 37, "third": "Te", "third_percent": 36, "fourth": null, "fourth_percent": 0}, "nominal_atomic_percent": {"Hf": 11.8, "O": 68.1, "Ta": 8.61, "Te": 11.48}, "method": "One cell of this glass, which learned potentials quenched from the melt and DFT then relaxed. One cell's values scatter about the glass's. Springs kept the hot anions from pairing. So fast a quench leaves more disorder than a real glass has, and the composition may really crystallise or unmix. VASP then calculated the cells in r²SCAN+rVV10 at one k-point, without spin. A cell counts as relaxed if no force is over 0.15 eV/Å. A learned potential proposes how the ions follow a strain or a field, and directions in which it slides are pinned. That can leave one cell's modulus a fifth too high. The moduli are Voigt's averages, an upper bound. Neighbours are counted within 1.32 times the cation's usual distance to its three nearest anions, and their means are over the cations. The mean bond length averages each kind of bond's median. The formation energy is from the elements' crystals and molecules, whose runs had their own cutoff and k-meshes, with no correction. The electrons' responses are plain r²SCAN's. The spectrum is of independent electrons on a finer mesh, with the empty bands raised by HSE06's shift. Tauc's line is fitted where α is 30,000 to 200,000 per cm, and no gap is given where it ends well below the cells' lowest transitions. The index is at 633 nm, from ε∞ in a finite field, with that spectrum's dispersion.", "check_against_measurements": {"summary": "Against measurements on dense films and bulk glasses of oxides and oxynitrides, this method's mean error, and its root-mean-square error in a change, were: density 1% low and 5% (45 cases); Young's modulus 18% low and 21% (29 cases); index 1% high and 3% (34 cases); dielectric constant κ 3% low and 37% (76 cases); Tauc gap 13% low and 23% (31 cases, and 1 with no value). Over amorphous materials of all sorts, they were 1% high and 2% for 50 bond lengths, and 1% high and 13% for 53 coordination numbers. No formation energy or thermal conductivity was compared.", "properties": {"density": {"bar": "met", "least_change_taken_as_resolved": "12%"}, "Young's modulus": {"bar": "missed, with an error in a change of 21% (23% among films), against a bar of 11% and 64% for predicting no change", "least_change_taken_as_resolved": "26%"}, "refractive index": {"bar": "missed, with an error in a change of 4.1% among films, against a bar of 3.5% and 19% for predicting no change", "least_change_taken_as_resolved": "7%"}, "dielectric constant κ": {"bar": "missed, with an error in a change of 37% (45% among films), against a bar of 15% and 90% for predicting no change", "least_change_taken_as_resolved": "57%"}, "Tauc gap": {"bar": "missed, with an error in a change of 23%, against a bar of 9% and 39% for predicting no change", "least_change_taken_as_resolved": "26%"}, "mean bond length": {"bar": "missed, with an error in a change of 2.7% among films, against a bar of 2% and 22% for predicting no change", "least_change_taken_as_resolved": "4%"}, "mean coordination number": {"bar": "missed, with an error in a change of 13% (15% among films), against a bar of 10% and 69% for predicting no change", "least_change_taken_as_resolved": "17%"}}}, "atoms_in_the_cell": {"Hf": 12, "O": 68, "Ta": 8, "Te": 12}, "density_g_per_cm3": 7.383, "youngs_modulus_gpa": 94.262, "mean_coordination": 5.406, "mean_bond_length_angstrom": 2.029, "formation_energy_ev_per_atom": -2.586, "static_dielectric_constant": 22.137, "refractive_index": 2.135, "tauc_gap_ev": 4.146, "bulk_modulus_gpa": 61.592, "shear_modulus_gpa": 37.858, "electronic_dielectric_constant": 4.358, "hse06_gap_between_levels_at_gamma_ev": 3.98, "failures": [], "structure_from_the_learned_potential": {"cubic_cell_side_angstrom": 11.18, "positions_angstrom": {"Hf": [[5.034, 6.451, 4.79], [4.796, 3.94, 2.34], [9.318, 7.445, 8.28], [6.346, 6.444, 8.297], [1.092, 1.743, 5.083], [4.868, 6.688, 0.189], [0.42, 9.442, 9.431], [3.087, 1.019, 2.667], [2.796, 9.167, 0.789], [4.918, 2.7, 5.498], [1.098, 6.202, 11.035], [8.755, 4.181, 8.794]], "O": [[10.814, 7.966, 2.772], [4.94, 0.702, 5.984], [5.321, 7.802, 9.515], [1.405, 1.754, 9.882], [6.514, 7.991, 4.535], [10.1, 2.651, 9.194], [9.306, 9.889, 4.735], [8.01, 6.485, 6.794], [9.823, 9.667, 8.007], [4.505, 5.853, 2.016], [4.747, 10.848, 9.872], [10.187, 5.411, 8.004], [2.792, 2.631, 5.91], [8.626, 0.868, 10.835], [6.788, 4.381, 8.292], [4.468, 2.135, 3.514], [10.675, 0.009, 9.892], [4.961, 9.645, 7.384], [5.148, 6.401, 6.717], [1.264, 5.457, 6.623], [5.96, 0.778, 1.021], [9.471, 10.16, 1.658], [2.305, 9.941, 9.936], [2.864, 3.229, 1.806], [6.829, 2.297, 9.776], [1.205, 1.673, 3.028], [4.773, 8.628, 0.762], [0.998, 8.948, 4.961], [2.778, 0.9, 7.999], [8.867, 1.312, 3.181], [6.732, 3.473, 2.695], [6.677, 10.744, 3.556], [8.588, 4.006, 10.875], [0.723, 8.563, 0.238], [4.889, 5.329, 9.695], [11.123, 0.29, 5.773], [4.206, 10.465, 2.255], [3.221, 7.158, 4.663], [7.18, 9.75, 10.629], [10.311, 6.459, 0.237], [4.577, 9.549, 4.839], [0.098, 3.422, 4.721], [4.623, 3.152, 7.608], [2.623, 0.309, 4.531], [3.914, 2.33, 9.962], [1.126, 9.506, 7.519], [8.384, 7.585, 1.431], [8.237, 6.163, 9.457], [10.116, 7.796, 6.356], [9.63, 8.782, 10.22], [7.359, 10.89, 8.386], [7.242, 5.51, 4.45], [6.845, 2.871, 5.322], [9.928, 5.471, 5.058], [0.691, 4.063, 0.177], [7.397, 8.32, 8.261], [4.663, 4.509, 4.424], [9.149, 3.414, 6.857], [0.396, 7.369, 8.959], [1.58, 5.778, 1.836], [2.606, 0.291, 0.715], [2.847, 7.237, 11.093], [6.674, 5.958, 0.505], [8.924, 4.918, 2.301], [2.235, 8.591, 2.574], [5.549, 3.419, 0.419], [1.914, 5.337, 9.315], [0.613, 2.655, 7.077]], "Ta": [[5.939, 9.586, 8.984], [10.028, 8.369, 1.165], [10.703, 4.249, 6.377], [8.633, 10.516, 9.701], [10.895, 9.626, 6.249], [8.502, 5.687, 0.708], [5.365, 3.497, 9.407], [3.092, 0.602, 10.041]], "Te": [[6.013, 10.145, 1.713], [6.466, 9.814, 5.177], [8.027, 3.696, 4.041], [2.424, 2.801, 7.844], [10.84, 1.823, 10.652], [1.07, 3.926, 2.051], [7.255, 2.234, 0.502], [1.443, 7.437, 3.839], [1.924, 6.606, 7.929], [8.652, 6.876, 5.022], [9.995, 11.058, 3.335], [3.561, 10.573, 6.129]]}}, "structure_relaxed_by_dft": {"cubic_cell_side_angstrom": 11.177, "positions_angstrom": {"Hf": [[5.021, 6.438, 4.776], [4.794, 3.947, 2.346], [9.31, 7.435, 8.292], [6.339, 6.44, 8.283], [1.09, 1.752, 5.086], [4.865, 6.7, 0.191], [0.42, 9.442, 9.422], [3.094, 1.017, 2.673], [2.797, 9.174, 0.779], [4.916, 2.695, 5.499], [1.107, 6.21, 11.022], [8.743, 4.159, 8.794]], "O": [[10.836, 8.007, 2.753], [4.91, 0.706, 5.996], [5.341, 7.801, 9.516], [1.4, 1.751, 9.926], [6.496, 7.977, 4.573], [10.118, 2.653, 9.207], [9.298, 9.878, 4.728], [8.006, 6.439, 6.806], [9.822, 9.683, 8.011], [4.523, 5.872, 2.045], [4.734, 10.825, 9.851], [10.173, 5.395, 8.015], [2.788, 2.669, 5.905], [8.621, 0.894, 10.818], [6.774, 4.382, 8.294], [4.479, 2.13, 3.513], [10.682, 0.02, 9.905], [4.99, 9.637, 7.348], [5.125, 6.385, 6.712], [1.251, 5.452, 6.63], [5.983, 0.776, 1.002], [9.431, 10.166, 1.64], [2.299, 9.939, 9.932], [2.87, 3.233, 1.802], [6.845, 2.319, 9.789], [1.211, 1.686, 3.029], [4.779, 8.639, 0.758], [0.982, 8.93, 4.953], [2.754, 0.925, 7.996], [8.865, 1.291, 3.207], [6.719, 3.459, 2.716], [6.69, 10.699, 3.545], [8.606, 4.001, 10.875], [0.729, 8.552, 0.222], [4.874, 5.333, 9.711], [11.115, 0.287, 5.759], [4.24, 10.481, 2.253], [3.216, 7.177, 4.663], [7.195, 9.732, 10.603], [10.314, 6.469, 0.231], [4.59, 9.58, 4.813], [0.059, 3.403, 4.721], [4.616, 3.148, 7.604], [2.622, 0.312, 4.546], [3.925, 2.317, 9.96], [1.113, 9.468, 7.51], [8.385, 7.579, 1.432], [8.22, 6.155, 9.456], [10.074, 7.799, 6.366], [9.632, 8.79, 10.207], [7.367, 10.903, 8.368], [7.234, 5.48, 4.47], [6.844, 2.868, 5.329], [9.924, 5.471, 5.065], [0.682, 4.054, 0.187], [7.396, 8.311, 8.217], [4.642, 4.496, 4.423], [9.135, 3.391, 6.875], [0.39, 7.362, 8.948], [1.611, 5.768, 1.806], [2.603, 0.27, 0.726], [2.854, 7.242, 11.081], [6.67, 5.948, 0.509], [8.899, 4.903, 2.291], [2.255, 8.596, 2.572], [5.556, 3.412, 0.424], [1.922, 5.362, 9.304], [0.618, 2.661, 7.077]], "Ta": [[5.958, 9.588, 8.968], [10.025, 8.378, 1.146], [10.694, 4.238, 6.388], [8.644, 10.533, 9.686], [10.87, 9.623, 6.243], [8.502, 5.689, 0.699], [5.364, 3.508, 9.415], [3.079, 0.608, 10.04]], "Te": [[6.032, 10.151, 1.707], [6.471, 9.801, 5.176], [8.016, 3.68, 4.043], [2.438, 2.816, 7.829], [10.837, 1.828, 10.671], [1.079, 3.934, 2.049], [7.264, 2.236, 0.509], [1.45, 7.449, 3.823], [1.915, 6.612, 7.913], [8.636, 6.847, 5.043], [9.982, 11.033, 3.319], [3.57, 10.551, 6.117]]}}, "run_times": ["melt and quench on the learned potential PET-MAD-S 1.6 (with VASP's single points, to correct its pressure), 6 runs (97 to 104 atoms): 5,208 to 9,375 s each on 4 vCPUs (AMD EPYC, Intel Xeon).", "r²SCAN+rVV10 relaxation in VASP, 6 runs (97 to 104 atoms): 426 to 816 s each on 16 vCPUs (AMD EPYC, Intel Xeon).", "r²SCAN response to a field in VASP, 4 runs (97 to 104 atoms): 1,482 to 3,579 s each on 16 vCPUs (AMD EPYC).", "r²SCAN+rVV10 force constants in VASP, 4 runs (97 to 104 atoms): 667 to 801 s each on 16 vCPUs (AMD EPYC, Intel Xeon).", "r²SCAN+rVV10 elastic constants in VASP, 6 runs (97 to 104 atoms): 988 to 1,881 s each on 16 vCPUs (AMD EPYC, Intel Xeon).", "HSE06 levels in VASP, 4 runs (97 to 104 atoms): 275 to 373 s each on 16 vCPUs (AMD EPYC).", "r²SCAN optical spectrum in VASP, 4 runs (97 to 104 atoms): 680 to 1,440 s each on 16 vCPUs (AMD EPYC, Intel Xeon)."]}